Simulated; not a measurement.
{"formula": "Pd3InP", "space_group": "P1", "property": "orbital make-up of the electronic states", "method": {"name": "r²SCAN, with Löwdin's projections of the states", "program": "our DFT code", "known_error": "In our tests on 61 crystals, our DFT code and VASP agreed within 0.05 eV on a centre and 1 point on a share nine times in ten, but another choice of orbitals often changes a share by 10 to 60% of itself, and typically moves a centre by 0.1 eV, or by 0.3 for an early metal's d and 0.7 for a metal's p."}, "notes": ["Our DFT code projects the states on free atoms' orbitals, made orthogonal by Löwdin's method, and our own script averages over energy, so counts and shares are approximate.", "A shell's centre is the mean energy of the middle 80% of its filled states, over all its element's atoms, and its marks are the means around their 10% and 90% points. Its count includes its share of the bonds, so a formally empty shell has one too.", "Energies are from the Fermi level, and states are counted down to −12 eV, or −17 for In 5s, In 5p and P 3p. A shell may have gaps between its marks, so its centre is a mean and needn't be a level. Weight in a distant band can pull a mark far out, and the centre too.", "Densities of states are of both spins, and are converged to about 5%, except beside narrow peaks and in dips. Those at the Fermi level are averaged over about 0.1 eV, so beside a steep edge they take in its tail.", "The rest of the states lies in shells that aren't named, such as most elements' outer s, or in no orbital, as between the atoms. Most metals' empty p shells aren't projected on, so their neighbours' counts and shares take in part of that weight.", "These states are calculated without spin–orbit coupling, which would split In 5p."], "caution": "The crystal's structure or ground state is in some doubt; see the notes after the results.", "values": {"filled_shells": {"Pd 4d": {"electrons_per_atom": 9.2, "centre_eV": -3.37, "lower_mark_eV": -5.5, "upper_mark_eV": -1.7}, "In 5s": {"electrons_per_atom": 1.2, "centre_eV": -5.93, "lower_mark_eV": -7.7, "upper_mark_eV": -1.1}, "In 5p": {"electrons_per_atom": 1.9, "centre_eV": -3.51, "lower_mark_eV": -7.2, "upper_mark_eV": -0.7}, "P 3p": {"electrons_per_atom": 3.5, "centre_eV": -4.65, "lower_mark_eV": -6.9, "upper_mark_eV": -0.7}}, "states_at_the_fermi_level_per_eV_per_atom": 0.25, "mean_states_per_eV_per_atom_in_ranges_from_the_fermi_level": {"−1.5 to 0 eV": 0.46, "−0.3 to 0 eV": 0.31, "0 to 0.3 eV": 0.27, "0 to 1.5 eV": 0.32}, "shares_at_the_fermi_level_percent": {"Pd 4d": 40, "P 3p": 26, "In 5p": 16, "In 5s": 7, "the rest": 11}, "states_at_the_fermi_level_per_eV_per_atom_of_its_element": {"Pd 4d": 0.17, "In 5s": 0.089, "In 5p": 0.21, "P 3p": 0.33}}, "structure": {"cell": {"a": 4.636, "b": 5.533, "c": 6.604, "alpha": 83.93, "beta": 86.22, "gamma": 89.12}, "sites": [["Pd", "1a", 0, 0, 0], ["Pd", "1a", 0.021, 0.2994, 0.3565], ["Pd", "1a", 0.0881, 0.8515, 0.5914], ["Pd", "1a", 0.115, 0.508, 0.9499], ["Pd", "1a", 0.6258, 0.7531, 0.3363], ["Pd", "1a", 0.6599, 0.321, 0.7194], ["In", "1a", 0.5383, 0.2382, 0.1568], ["In", "1a", 0.5755, 0.793, 0.7959], ["P", "1a", 0.1348, 0.71, 0.2665], ["P", "1a", 0.1706, 0.2435, 0.6897]], "relaxed_in": "r²SCAN", "starting_structure": "a calculated one from the Alexandria database"}, "ground_state": {"method": "r²SCAN", "program": "our DFT code", "energy_above_hull_meV_per_atom": 83, "magnetic_order": "none"}, "notes_on_the_results": {"notes": ["Within 1.5 eV of the Fermi level the density of states, per eV and atom and averaged over about 0.1 eV, is highest (0.61) at the lower end of that range. Within 1.5 eV of the Fermi level it is lowest (0.22) at +0.40 eV.", "The remaining notes are on the crystal's structure and ground state.", "Started from a learned potential's guess instead, DFT relaxes the crystal into another form, with space group P1 and 16.99 Å³ per atom, which is 13 meV per atom lower, and which the energy above the hull doesn't count."]}, "run_times": {"this_property": ["Our DFT code, r²SCAN single point with density of states (10 atoms, 336 k-points, 1,680-point k-mesh for the density of states): 3.5 min on 16 vCPUs (Intel Xeon)."]}}